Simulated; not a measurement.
{"formula": "ScCr6Si6", "space_group": "P6/mmm", "property": "plasma frequency and Fermi velocity", "method": {"name": "r²SCAN", "program": "The DFT code and BoltzTraP2 26.3.1", "known_error": "In our tests on 28 metals, its plasma frequencies missed the measured ones by 13% in the median and were mostly too high, most of all in the magnets Fe and FeSn, at 1.7 and 2.6 times the measured."}, "notes": ["BoltzTraP2 interpolated the bands from 120 irreducible k-points. The sums over the Fermi surface are at 300 K, without spin–orbit coupling. The plasma frequency is Drude's, unscreened. All electrons are taken to have one mean free path λ, which isn't calculated. Correlations that make electrons heavier are left out.", "The remaining notes are on the crystal's structure and ground state.", "r²SCAN puts the magnetic metals Cr, Fe and Co too low in energy beside many of their compounds, so one that has been made can seem unstable, most of all where that element is among its competing phases."], "structure": {"cell": {"a": 4.897, "c": 8.028}, "sites": [["Sc", "1a", 0, 0, 0], ["Cr", "6i", 0.5, 0, 0.2487], ["Si", "2c", "1/3", "2/3", 0], ["Si", "2d", "1/3", "2/3", 0.5], ["Si", "2e", 0, 0, 0.3492]], "relaxed_in": "r²SCAN", "starting_structure": "a guess, made by putting other elements into another crystal's structure, and relaxing or resizing it with learned potentials"}, "values": {"plasma_frequency_eV": 4.09, "rms_fermi_velocity_1e5_m_per_s": 3.92, "resistivity_times_mean_free_path_1e-16_ohm_m2": 12.1, "lowest_plasma_frequency_eV": 3.55, "highest_plasma_frequency_eV": 4.99, "resistivity_times_mean_free_path_along_best_axis_1e-16_ohm_m2": 8.39, "resistivity_times_mean_free_path_along_worst_axis_1e-16_ohm_m2": 15.5}, "ground_state": {"method": "r²SCAN", "program": "dft", "energy_above_hull_meV_per_atom": 74, "magnetic_order": "none"}, "notes_on_the_results": {"notes": ["The plasma frequency is 3.55 eV in the ab plane and 4.99 along c, with a root mean square of 4.09. On their own k-mesh, these sums have 0.53 states per eV and atom at the Fermi level.", "The resistivity times λ is 15.5 × 10⁻¹⁶ Ω m² in the ab plane and 8.39 along c, with a harmonic mean of 12.1."]}, "run_times": {"this_property": ["r²SCAN single point with band energies (13 atoms, 320 k-points, bands at 56 k-points): 11 s on 4 vCPUs (AMD EPYC).", "r²SCAN single point with band energies, 2 runs (13 atoms, 320 k-points): 8 s (bands at 120 k-points) and 11 s (bands at 320 k-points) on 16 vCPUs (AMD EPYC).", "BoltzTraP2, band interpolation and Boltzmann transport, 2 runs (13 atoms, 8 bands): 4 s (56 irreducible k-points) and 4 s (120 irreducible k-points) on 4 vCPUs (AMD EPYC).", "Together these used 6.3 vCPU-minutes."]}}